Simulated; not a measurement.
{"formula": "Ba2CaPd3O6", "space_group": "Fmmm", "property": "point defect", "of": {"defect": "interstitial H"}, "method": {"name": "HSE06 supercell at one k-point, with the atoms held where r²SCAN left them after a search in PBEsol, and corrected for its size, with a higher spin's energy counted from its closed shell's by a second code", "program": "VASP 6.6.1, with our DFT code for the band gap and the permittivities, our DFT code for the energy of a higher spin against its closed shell, and pydefect 0.10.1 for the correction", "known_error": "This sort of defect wasn't checked systematically, but donors' levels deeper than 0.1 eV were 0.3 eV from measured ones on average, and anion vacancies' 0.5 eV. None of those checks against measurement had a state whose energy was counted from its closed shell's by a second code, as one is here."}, "notes": ["Charges from +1 to −3 were calculated, in a supercell of 96 atoms whose images lie 11.5 Å apart. There, at one mean-value k-point, away from Γ, VASP relaxed 19 defect structures with PBEsol, and then, with r²SCAN, the best at each charge that the defect held. A relaxation stops, often at its first step in the second functional, once it is predicted to gain under 4 meV more in the first or 8 meV in the second, and that gain is counted. One that runs out of steps may have up to 50 meV left. The size correction (after Kumagai and Oba) uses a static permittivity of 12 to 67 by axis.", "VASP then ran HSE06 on six of the defect's structures and on the perfect cell, with the atoms held. Those are the states that were stable in r²SCAN or might become so, and the hybrid hasn't tested any other charge. The valence-band top is the perfect cell's highest level, moved by r²SCAN's step from its k-point to the true top, and the gap of 3.1 eV is HSE06's by our DFT code.", "The remaining notes are on the crystal's structure and ground state.", "In our tests on compounds of Rh, Ir, Pd, Pt or Au with oxygen or a halogen, the gap in r²SCAN was typically 30 to 50% narrower than HSE06's, which may itself be too wide."], "caution": "Some of these results are doubtful; see the notes after them.", "structure": {"cell": {"a": 8.768, "b": 11.472, "c": 15.015}, "sites": [["Ba", "8f", 0.25, 0.25, 0.25], ["Ba", "8h", 0, 0.2319, 0], ["Ca", "8i", 0, 0, 0.3291], ["Pd", "8g", 0.3257, 0, 0], ["Pd", "16n", 0.1584, 0, 0.1516], ["O", "16m", 0, 0.1175, 0.1947], ["O", "32p", 0.1875, 0.1171, 0.3986]], "relaxed_in": "r²SCAN", "starting_structure": "a measured one from the Crystallography Open Database"}, "values": {"host_band_gap_eV": 3.06, "stable_charges": [1, 0, -1], "further_charges_may_be_stable": true, "transition_levels": [{"charges": "+1/0", "above_valence_band_eV": 1.75, "below_conduction_band_eV": 1.31}, {"charges": "0/-1", "above_valence_band_eV": 2.35, "below_conduction_band_eV": 0.71}]}, "ground_state": {"method": "r²SCAN", "program": "our DFT code", "energy_above_hull_meV_per_atom": 0, "magnetic_order": "none"}, "notes_on_the_results": {"notes": ["The study in r²SCAN has these doubts. A charge more negative than −1 would be unusual for this defect, and isn't counted. Its last electrons may be trapped on the host's atoms beside it. H is bonded at −1 as it is at +1, so it isn't a hydride there, and the two electrons are on the host. Whether a charge more negative than −1 is stable isn't known, since that turns on an energy that this method can't give. The hybrid ran only on its structures, so a level beside a charge of −3 isn't settled here either.", "As the Fermi level rises through the gap, the defect's charge goes from +1 to 0, then −1. (+1/0) lies 1.75 eV above the valence-band top and 1.31 eV below the conduction-band bottom. (0/−1) lies 2.35 eV above the valence-band top and 0.71 eV below the conduction-band bottom.", "At a charge of +1, it has 1 O at 0.99 Å. At a charge of 0, with one unpaired electron and 69% of the atoms' spin on one Pd, it has 1 O at 0.98 Å. At a charge of −1, with two unpaired electrons and 68% of the atoms' spin on two Pd, it has 1 O at 0.98 Å.", "Where a closed shell's last filled and first empty orbitals lay close in energy and were at least partly localised, our DFT code relaxed it in r²SCAN both without spin and as a triplet. For the charge of −1, where they lay 0.44 eV apart, the triplet was then relaxed in VASP too, and there it lies 0.13 eV lower than the closed shell, and so takes its place. So the spin at −1 is unsure in r²SCAN. For the charge of −3, where they lay 0.36 eV apart, the triplet lies 0.06 eV higher than the closed shell. So the spin at −3 is unsure in r²SCAN. Our DFT code then ran HSE06 on both spins, each held at its own structure in r²SCAN. The higher spin's energy is VASP's for the closed shell plus our DFT code's difference, and its atoms' spins are our DFT code's, by Hirshfeld's partition. In HSE06 the triplet at −1 is 0.24 eV lower than the closed shell, and takes its place. In HSE06 the triplet at −3 is 0.15 eV lower than the closed shell, and takes its place. No state with opposed spins and no net moment was sought.", "In r²SCAN the lowest state at a charge of −1 came from the proton's own structure, and lies 0.63 eV below the best from the other starting structures. From +1 to that state the H stays bonded to O, and one Pd–O bond lengthens from 2.14 to 2.56 Å.", "Each charge's spin was chosen at a k-point that splits degenerate levels, and in PBEsol unless another came close there or a triplet was run as above, so a higher one may be the true one. Only its likeliest places were calculated, so a lower one may have been missed. Only the nearest neighbours are listed, so longer bonds may be left out.", "In the study in r²SCAN, the last electron at a charge of −1 is bound hardly more deeply, if at all, than one that traps itself in the perfect crystal, which gains 0.82 eV with its self-interaction avoided. So it may belong or pass to the host, and that charge may not be stable. In such a compound of Pd, HSE06's gap may be too wide as well as too narrow, and the levels' depths err with it."]}, "run_times": {"this_property": ["Our DFT code, r²SCAN single point (24 atoms, 32 k-points): 20 s on 4 vCPUs (Intel Xeon).", "Our DFT code, HSE06 single point with band energies (24 atoms, 32 k-points, bands at 5 k-points): 2.7 min on 16 vCPUs (AMD EPYC).", "Our DFT code, r²SCAN single point with band energies (24 atoms, 63 k-points, bands at 4 k-points): 27 s on 4 vCPUs (Intel Xeon).", "Our DFT code, r²SCAN DFPT Γ-point phonons, permittivity and Born charges with their ground state (24 atoms, 45 k-points, further k-points of its own for the field's response): 1.9 min on 16 vCPUs (AMD EPYC).", "Our DFT code, r²SCAN DFPT Γ-point phonons with their ground state (24 atoms, 189 k-points): 3.7 min on 16 vCPUs (AMD EPYC).", "pydefect, finite-size charge corrections, 32 runs: 2 to 4 s each on 4 vCPUs, summing to 76 s.", "Our DFT code, r²SCAN relaxation of a supercell's atoms, to compare its spins, 3 runs (97 atoms, 1 k-point): from 3.3 min (3 steps) to 18 min (spin-polarised, 10 steps) on 4 vCPUs, summing to 27 min.", "Our DFT code, r²SCAN relaxation of a supercell's atoms, to compare its spins (97 atoms, 1 k-point, spin-polarised, 7 steps): 6.3 min on 16 vCPUs (Intel Xeon).", "Our DFT code, HSE06 single point of a supercell, to compare its spins, 4 runs (97 atoms, 1 k-point): from 8.3 min to 16 min on 4 vCPUs (Intel Xeon), summing to 53 min.", "Its runs, timed or not, include those on the perfect crystal, and the semilocal search for the defect's structures."]}}